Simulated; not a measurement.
{"step": "CCHCHCHC* + O* → CCHCHCC* + OH*", "face": "Ru(10-15)", "about": "Part of a network of reactions for the thermal atomic layer deposition of Ru on itself. The slab was cut from the crystal at rev-vdW-DF2's lattice (a = 2.711, c = 4.276 Å), and is 7.2 Å thick, with its lowest 50% of atoms held. It has narrow (0001) terraces, between steps of both close-packed sorts. In rev-vdW-DF2's tests of this slab with Cl, CO and an adatom, a finer k-mesh than the energies' moved an energy of adsorption by up to 0.01 eV (0.6%), a wider cell (where the site was the same) by 0.01 eV (0.6%), and more held layers by 0.13 eV (7.0%), where the percentages are of those energies' mean size.", "method": "Plane-wave PAW DFT in our DFT code. rev-vdW-DF2 made the structures and vibrations, from starts that learned potentials proposed, and r²SCAN+rVV10, optB88-vdW and RPBE are single points on those structures. optB88-vdW is close kin to rev-vdW-DF2, so their agreement shows little, and RPBE has no dispersion, so it binds large fragments too weakly. A star marks what is adsorbed. Each fragment is alone in its cell on a clean face, where a film that grows is crowded and rough. Energies are electronic, with no zero-point energy unless they say so. The slab is Ru80, with its lowest 40 atoms held, in a cell of 1.35 nm² by 22.5 Å, with a dipole correction. Its k-mesh is 2×2 shifted for structures and 3×3 for energies, which are extrapolated from a Gaussian smearing of 0.2 eV. Each energy had a search for lower electronic states. rev-vdW-DF2's also tested for a magnet, and the other methods have spin only where it found one. Wavenumbers are with the slab held still, so by the reduced mass the stretch of a bond to one of its atoms is too low, by up to about half where that atom is much the lighter. Reactants and products are each at their lowest found, and apart, from runs that aren't among those timed here. Atoms count as bonded within 1.22 times the sum of their covalent radii plus 0.1 Å, and hollows of different stacking aren't told apart.", "search": "The learned potential PET-MAD began 18 scans and 40 guesses with the bonds half made, and refined the lowest, which it also tried at 24 other places. Another learned potential climbed from 32 copies of the lowest tops. DFT tried 1 of the lowest paths, and a lower one may exist. Moves between sites and conformers are taken to be faster than the step. One calculator jumped between all these structures, which is the likely cause of any warning on its trajectory's energy.", "known_errors": ["Against 15 barriers of small molecules on Ru, Rh, Ir and NiAl, derived from measurements (three are those of functionals that match molecular beams, one of them RPBE), the mean absolute error was 0.41 eV (46% of the mean size) in rev-vdW-DF2, 0.50 (55%) in r²SCAN+rVV10, 0.35 (39%) in optB88-vdW and 0.16 (18%) in RPBE. On average rev-vdW-DF2 put the 7 from the gas 0.56 eV (77%) too low, the 5 splittings on the surface 0.29 eV (31%) too low and the 3 recombinations 0.28 eV (22%) too high. In rev-vdW-DF2, 29 differences between them of over 0.2 eV (0.87 on average) were 58% off, and 86% had the right sign. So rev-vdW-DF2 missed our pass mark (0.2 eV and 25%, with differences under 50% off and 85% right in sign). RPBE met it. Trends between faces are barely tested. No measured case had a halogen, a precursor or a large ligand, or was on Mo or a silicide.", "A random 162 steps were searched again on PET-MAD alone, about three times as hard and from another seed. In rev-vdW-DF2 its top was over 0.1 eV lower (about 14% of a typical barrier) in 24, and that much higher in 11. Only 10 of the lower ones were converged saddles that lead to the products, and those were at most 0.5 eV lower.", "As a test of the program alone, VASP made r²SCAN+rVV10 single points on the same structures for 1099 steps of smaller fragments without spin. Its barriers differed from our DFT code's by a mean 0.004 eV (0.6% of their mean size), and by at most 0.03."], "outcome": "The top is a saddle that was converged on DFT's forces, with a negative curvature along its mode. DFT relaxations from its two sides gave the structures before and after it. Those could stop at 0.05 eV/Å, so either may be a shelf and no true minimum.", "top_above_the_reactants_eV": {"rev-vdW-DF2": 1.84, "r²SCAN+rVV10": 1.94, "optB88-vdW": 1.87, "RPBE": 1.85, "range": "0.10 eV, 5% of their mean size (0.10 eV without RPBE)"}, "reaction_energy_eV": {"rev-vdW-DF2": 0.55, "r²SCAN+rVV10": 0.55, "optB88-vdW": 0.58, "RPBE": 0.53, "range": "0.05 eV, 9% of their mean size (0.03 eV without RPBE)", "signs": "agree"}, "rates": {"about": "By transition-state theory, at kT/h over the highest in free energy of the top and the two sides, with no tunnelling, diffusion or count of equivalent paths. Where two fragments meet, a constant is per site, and is to be multiplied by both coverages. The adsorbate's atoms vibrate harmonically on a rigid slab, with imaginary modes and those under 50 cm⁻¹ raised to that, which understates the entropy of what is loosely bound.", "°C": [200, 300, 400], "forward": {"rev-vdW-DF2_zero_point_change_to_the_top_eV": -0.16, "rev-vdW-DF2_prefactor_over_the_top_at_300_°C_per_s": "1.2e+13", "log10_rate_constant_per_s": {"rev-vdW-DF2": [-4.9, -1.7, 0.6], "r²SCAN+rVV10": [-5.9, -2.5, -0.2], "optB88-vdW": [-5.2, -2.0, 0.3], "RPBE": [-5.0, -1.8, 0.5], "range": [1.0, 0.8, 0.8], "range_without_RPBE": [1.0, 0.8, 0.8]}}, "backward": {"rev-vdW-DF2_zero_point_change_to_the_top_eV": -0.14, "rev-vdW-DF2_prefactor_over_the_top_at_300_°C_per_s": "3.9e+12", "log10_rate_constant_per_s": {"rev-vdW-DF2": [0.4, 2.5, 4.0], "r²SCAN+rVV10": [-0.7, 1.7, 3.3], "optB88-vdW": [0.3, 2.5, 4.0], "RPBE": [0.0, 2.2, 3.8], "range": [1.1, 0.8, 0.7], "range_without_RPBE": [1.1, 0.8, 0.7]}}}, "in_rev-vdW-DF2": {"apart": {"CCHCHCHC*": "C to 3 Ru (×2); C to 1 Ru (×3)", "O*": "O to 2 Ru", "CCHCHCC*": "C to 3 Ru (×2); C to 2 Ru; C to 1 Ru (×2)", "OH*": "O to 2 Ru"}, "along_the_path": {"before": {"eV_against_the_top_on_the_structures_mesh": -1.55, "parting_C2–H3_Å": 1.1, "forming_H3–O9_Å": 2.6, "bonded": "C to 3 Ru (×2); C to 1 Ru (×2); C to 2 Ru; O to 2 Ru"}, "top": {"eV_against_the_top_on_the_structures_mesh": 0.0, "parting_C2–H3_Å": 1.55, "forming_H3–O9_Å": 1.22, "bonded": "C to 3 Ru (×2); C to 2 Ru; C to 1 Ru (×2); O to 2 Ru"}, "after": {"eV_against_the_top_on_the_structures_mesh": -1.21, "parting_C2–H3_Å": 3.15, "forming_H3–O9_Å": 0.98, "bonded": "C to 3 Ru (×2); C to 2 Ru; C to 1 Ru; O to 2 Ru"}}, "at_the_top": {"bonds_to_the_slab_Å": {"C1–Ru(s)": [2.01, 2.03, 2.11], "C2–Ru(s)": [2.36, 2.49], "C4–Ru(s)": [2.16], "C6–Ru(s)": [2.39], "C8–Ru(s)": [2.04, 2.05, 2.08], "O9–Ru(s)": [2.0, 2.08]}, "own_bonds_Å": {"C1–C2": 1.42, "C2–C4": 1.45, "C4–H5": 1.09, "C4–C6": 1.46, "C6–H7": 1.1, "C6–C8": 1.45, "H3–O9": 1.22}, "bader_charge_e": -1.87, "bader_charges_e": {"C1": -0.48, "C2": -0.28, "H3": 0.45, "C4": -0.11, "H5": 0.06, "C6": -0.13, "H7": 0.05, "C8": -0.47, "O9": -0.95}, "work_function_eV": {"clean": 4.87, "with_it": 4.84}, "d_band_centre_of_the_bonded_atoms_when_clean_eV": -1.45, "largest_move_of_a_slab_atom_Å": 0.15, "wavenumbers_cm-1": "1697i 159 204 251 270 321 336 375 393 435 469 502 506 571 729 766 837 909 1026 1062 1119 1237 1254 1311 1348 2944 3055", "structure_Å": "C1 0.00 0.00 -0.03; C2 0.96 0.07 1.01; H3 1.16 1.53 1.50; C4 1.47 -1.14 1.64; H5 2.00 -1.06 2.59; C6 1.18 -2.49 1.16; H7 1.41 -3.30 1.88; C8 0.37 -2.82 0.01; O9 1.70 2.61 1.36; Ru(s) 0.20 1.31 -1.53; Ru(s) 0.48 -1.44 -1.49; Ru(s) -1.91 -0.31 -0.62; Ru(s) 2.49 1.50 -0.09; Ru(s) 2.78 -1.22 -0.07; Ru(s) 0.79 -4.17 -1.47; Ru(s) -1.60 -3.06 -0.62; Ru(s) 2.13 4.08 -0.05"}}, "run_times": ["a search for a fragment's poses with the learned potential PET-MAD (88 atoms): 646 s on 16 vCPUs (AMD EPYC).", "a search for a step's saddles with the learned potential PET-MAD (89 atoms): 1,488 s on 16 vCPUs (AMD EPYC).", "rev-vdW-DF2 search for a saddle and its ends in our DFT code, with the learned potential PET-MAD choosing the steps (89 atoms): 1,743 s on 16 vCPUs (Intel Xeon).", "rev-vdW-DF2 relaxation of a slab in our DFT code (80 atoms): 45 s on 16 vCPUs (AMD EPYC).", "rev-vdW-DF2 single point on a slab in our DFT code, with a search for lower electronic states, 3 runs (80 to 89 atoms): 29 to 482 s each on 16 vCPUs (AMD EPYC).", "r²SCAN+rVV10 single point on a slab in our DFT code, with a search for lower electronic states, 2 runs (80 to 89 atoms): 156 to 232 s each on 16 vCPUs (AMD EPYC).", "optB88-vdW single point on a slab in our DFT code, with a search for lower electronic states, 2 runs (80 to 89 atoms): 54 to 58 s each on 16 vCPUs (AMD EPYC).", "RPBE single point on a slab in our DFT code, with a search for lower electronic states, 2 runs (80 to 89 atoms): 37 to 51 s each on 16 vCPUs (AMD EPYC).", "searches for saddles and their ends with a learned potential, and not DFT (89 atoms): 28 s on one shared H100.", "rev-vdW-DF2 force constants of an adsorbate by finite differences in our DFT code, 2 runs (89 atoms): 1,033 to 1,381 s each on 16 vCPUs (Intel Xeon)."]}